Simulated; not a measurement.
{"series": "Ga adatoms on Si(111), with different endings", "what_changes": "the surface's ending", "about": "These values are gathered from the members' own records, and the series may have further members that aren't given here. A pair of members is compared in the methods that have both. The methods disagree on it if two put it in opposite orders, each by more than any stated margin, and it's otherwise too close to tell if one is within that margin. Signs are counted likewise. A percentage is null where the mean size is within the margin. Agreement between methods doesn't show that they're right.", "quantities": [{"quantity": "barrier for hopping, in the easiest direction, in eV", "methods_and_checks": ["Plane-wave PAW in the DFT code. Sites and paths were searched on a learned potential that was corrected to each member's first method, and were converged in every semilocal one, while any hybrid's values are single points. A barrier for hopping is the highest saddle on the lowest route that was found from the adatom's lowest site to a copy of it, less that site's energy. On flat faces, mostly of metals, r²SCAN+rVV10's barriers have a median error of 26% against 87 measurements, which misses our mark of 20%. Only 9 of them weren't on metals."], "members": [{"member": "Si(111), with one Cl on each top Si atom", "note": "Its own record lists a doubt.", "r²SCAN+rVV10": 0.146, "rev-vdW-DF2": 0.136, "PBEsol": 0.17, "HSE06": 0.137}, {"member": "Si(111), with one F on each top Si atom", "note": "Its own record lists a doubt.", "r²SCAN+rVV10": 0.105, "rev-vdW-DF2": 0.095, "PBEsol": 0.127, "HSE06": 0.088}, {"member": "Si(111), with one H on each top Si atom", "note": "Its own record lists a doubt, and the adatom is only metastable on the surface. The search's lowest site opens no bond of the surface's caps. A separate start, with the atom inside one of the surface's bonds to H, ended with one Si–H bond open, 0.10 eV lower in r²SCAN+rVV10. So any barriers are those of a metastable adatom (though in rev-vdW-DF2 and PBEsol the search's site stays the lower), and the barrier to that reaction wasn't calculated. Any adsorption energy in this series is that of the opened structure in r²SCAN+rVV10, and otherwise the site's.", "r²SCAN+rVV10": 0.079, "rev-vdW-DF2": 0.085, "PBEsol": 0.125, "HSE06": 0.072}], "agreement": {"margin": 0.02, "all methods": {"on_each_member's_sign": {"agree": 3, "disagree": 0}, "on_each_pair's_order": {"agree": 2, "disagree": 0, "too_close_to_tell": 1}}, "rev-vdW-DF2 against r²SCAN+rVV10": {"on_each_member's_sign": {"agree": 3, "disagree": 0}, "on_each_pair's_order": {"agree": 2, "disagree": 0, "too_close_to_tell": 1}, "mean_difference": -0.00467, "mean_absolute_difference_as_percent_of_the_mean_size": 7.9, "mean_absolute_difference_in_changes_between_members_as_percent_of_their_mean_size": 23.9}, "PBEsol against r²SCAN+rVV10": {"on_each_member's_sign": {"agree": 3, "disagree": 0}, "on_each_pair's_order": {"agree": 2, "disagree": 0, "too_close_to_tell": 1}, "mean_difference": 0.0307, "mean_absolute_difference_as_percent_of_the_mean_size": 27.9, "mean_absolute_difference_in_changes_between_members_as_percent_of_their_mean_size": 35.8}, "HSE06 against r²SCAN+rVV10": {"on_each_member's_sign": {"agree": 3, "disagree": 0}, "on_each_pair's_order": {"agree": 2, "disagree": 0, "too_close_to_tell": 1}, "mean_difference": -0.011, "mean_absolute_difference_as_percent_of_the_mean_size": 10.0, "mean_absolute_difference_in_changes_between_members_as_percent_of_their_mean_size": 14.9}}}, {"quantity": "adsorption energy, in eV", "methods_and_checks": ["Plane-wave PAW in the DFT code. Sites and paths were searched on a learned potential that was corrected to each member's first method, and were converged in every semilocal one, while any hybrid's values are single points. An adsorption energy is from the clean slab and the free atom, and is negative where the atom binds. Against 26 measured adsorption energies of metal atoms, nearly all on metals, r²SCAN+rVV10's median error is 26% (0.53 eV; always guessing the measured median gives 15%), and it binds too strongly in 21. That misses our mark of 10%."], "members": [{"member": "Si(111), with one Cl on each top Si atom", "note": "Its own record lists a doubt.", "r²SCAN+rVV10": -1.504, "rev-vdW-DF2": -1.602, "PBEsol": -1.852, "HSE06+D3(BJ)": -1.564}, {"member": "Si(111), with one F on each top Si atom", "note": "Its own record lists a doubt.", "r²SCAN+rVV10": -1.492, "rev-vdW-DF2": -1.653, "PBEsol": -1.798, "HSE06+D3(BJ)": -1.584}, {"member": "Si(111), with one H on each top Si atom", "note": "Its own record lists a doubt, and the adatom is only metastable on the surface. The search's lowest site opens no bond of the surface's caps. A separate start, with the atom inside one of the surface's bonds to H, ended with one Si–H bond open, 0.10 eV lower in r²SCAN+rVV10. So any barriers are those of a metastable adatom (though in rev-vdW-DF2 and PBEsol the search's site stays the lower), and the barrier to that reaction wasn't calculated. Any adsorption energy in this series is that of the opened structure in r²SCAN+rVV10, and otherwise the site's.", "r²SCAN+rVV10": -0.925, "rev-vdW-DF2": -0.87, "PBEsol": -1.262}], "agreement": {"margin": 0.02, "all methods": {"on_each_member's_sign": {"agree": 3, "disagree": 0}, "on_each_pair's_order": {"agree": 2, "disagree": 1}}, "rev-vdW-DF2 against r²SCAN+rVV10": {"on_each_member's_sign": {"agree": 3, "disagree": 0}, "on_each_pair's_order": {"agree": 2, "disagree": 0, "too_close_to_tell": 1}, "mean_difference": -0.068, "mean_absolute_difference_as_percent_of_the_mean_size": 8.0, "mean_absolute_difference_in_changes_between_members_as_percent_of_their_mean_size": 37.3}, "PBEsol against r²SCAN+rVV10": {"on_each_member's_sign": {"agree": 3, "disagree": 0}, "on_each_pair's_order": {"agree": 2, "disagree": 0, "too_close_to_tell": 1}, "mean_difference": -0.33, "mean_absolute_difference_as_percent_of_the_mean_size": 25.3, "mean_absolute_difference_in_changes_between_members_as_percent_of_their_mean_size": 7.3}, "HSE06+D3(BJ) against r²SCAN+rVV10": {"on_each_member's_sign": {"agree": 2, "disagree": 0}, "on_each_pair's_order": {"agree": 0, "disagree": 0, "too_close_to_tell": 1}, "mean_difference": -0.076, "mean_absolute_difference_as_percent_of_the_mean_size": 5.1, "mean_absolute_difference_in_changes_between_members_as_percent_of_their_mean_size": null}}}]}